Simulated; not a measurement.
{"material": "amorphous SiO₂/largely crystalline HfO₂ with an oxide layer of 75% Sr and 25% Y", "family": "dipole layers between amorphous silica and largely crystalline hafnia", "design": {"dopant": "Y", "codopant": "Sr", "share": 75}, "added_cations_1e14_per_cm2": {"Sr": 5.44, "Y": 1.81}, "method": "Learned potentials made this structure. NEP89 quenched the two films, and PET-MAD relaxed them, and then, with every mass set to 25 u, melted the middle of the stack at 5000 K, held it at 3200 K for 4.5 ps, cooled it to 1400 K in 9 ps and then to 100 K, and relaxed it. r²SCAN at 500 eV (PAW, Γ point, dipole correction) then relaxed it for up to 12 steps, towards 0.12 eV/Å. Atoms tagged 0 stayed where the potentials put them, and those tagged 2 moved as one body. The undoped stacks' and crystalline oxides' values were calculated beforehand in the DFT code, with the same PAW files. A threshold shift is the vacuum step of a blank, which is the same stack with a layer of HfO₂, less this stack's.", "check_against_measurements": "This method missed its check: for six elements, differences between mean shifts were 0.32 V off, where 0.25 was allowed and predicting no change gives 0.44. That supports a large change's direction, and not its size. The other quantities are unchecked. Measured with Sr alone, in other stacks: the most negative of five caps of unknown dose (Kirsch et al., Applied Physics Letters, 2008), whose shifts were 0.25 to 0.6 V in size (Sivasubramani et al., VLSI Symposium 2007). Measured with Y alone, in other stacks: −0.14 V for 0.1 nm of its oxide, and −0.22 V for 0.7 nm (Zheng et al., IEEE Transactions on Electron Devices, 2022).", "limits": "There is no silicon channel, gate metal or fixed charge, and the layer was put at the interface by hand. The potentials have no explicit long-range electrostatics. PET-MAD's energies favour large dipoles more than r²SCAN's do, so it probably exaggerates differences between layers. The slab's free faces can set its gap. The melt's height is fixed by an assumed volume for each oxide, which the added thickness mostly repeats.", "note": "This is one small glass. Its step scatters from glass to glass by 0.6 to 1.2 V, depending on the layer, so only the mean of many is a prediction. A state's shares are as the DFT code divides it among the atoms, and another division would give other shares.", "zero_of_the_shifts": "The blank only adds HfO₂ to HfO₂, which should shift nothing, yet its vacuum step lies 0.26 ± 0.05 V from that of the stack with no layer, for an unknown cause. So the zero of these shifts is unsure by about that much, and those from the blank were mostly more negative than the measured ones.", "threshold_shift_of_all_cells_V": {"mean": -1.021, "standard_error": 0.069, "cells": 126, "mean_from_the_stack_with_no_layer": -0.76}, "r2SCAN": {"vacuum_step_hafnia_less_silica_eV": 0.557, "slab_gap_eV": 3.132, "highest_filled_state_shares": {"O": 0.95, "Si": 0.0, "Hf": 0.04, "Sr": 0.0, "Y": 0.0}, "lowest_empty_state_shares": {"O": 0.61, "Si": 0.38, "Hf": 0.0, "Sr": 0.02, "Y": 0.0}, "threshold_shift_V": -1.325, "largest_force_left_eV_per_angstrom": 0.071, "dopants": {"Sr": {"effective_coordination_number": 4.93, "oxygen_bond_angstrom": 2.501, "share_of_its_oxygens_on_Si": 0.67, "share_of_its_oxygens_on_Hf": 0.33}, "Y": {"effective_coordination_number": 6.55, "oxygen_bond_angstrom": 2.326, "share_of_its_oxygens_on_Si": 0.38, "share_of_its_oxygens_on_Hf": 0.69}}, "Si_O_Si_bridges": 41, "oxygens_on_one_Si": 13, "O_O_bonds": 0}, "structure_from_the_learned_potentials": {"cell_angstrom": [10.5, 10.5, 29.0], "elements": "O Si Si O O Si Si O O Si O O O O O O Si Si O O O O O Si O O O O O Si O O Si Si Si O O O O O Si O Si O O Si O Si O O O O O O Si Si Si O Si O Si O O O O O Si Si Si O O O O O Hf O O O O O Hf O Hf O Hf O O O O Hf O O O O O Hf O Hf Hf O Hf O O Hf Hf O O O O Hf O O Hf O O Hf Hf O Hf Hf O Hf Hf O O O Hf O O O O Hf O Hf O O Hf Hf O O O O O O O Sr O O Sr Sr O Y Sr O O O Sr Sr O O Y", "tags": "10001001011011011111001100001111101001110010110010011001110010110010011122221221212122121122222112222121121211221221121211111121211221122211111111111111111111111", "positions_angstrom": [[1.3, 3.809, 10.621], [0.858, 0.258, 6.48], [0.683, 7.931, 6.132], [0.767, 7.976, 7.763], [5.229, 2.198, 12.264], [5.648, 7.048, 6.387], [1.409, 3.101, 6.546], [3.049, 3.773, 14.251], [6.904, 7.275, 5.335], [6.79, 2.5, 12.068], [1.592, 0.441, 14.542], [8.52, 2.298, 8.008], [4.749, 5.004, 16.333], [7.604, 1.661, 13.252], [2.857, 6.079, 7.852], [2.668, 1.524, 10.151], [2.226, 5.137, 13.936], [4.485, 6.337, 15.387], [9.968, 8.676, 9.549], [1.878, 9.408, 10.157], [10.346, 3.455, 6.287], [1.143, 9.414, 5.598], [10.496, 2.467, 13.785], [0.466, 0.925, 13.507], [4.306, 6.373, 5.731], [8.108, 4.556, 6.786], [7.948, 8.412, 7.419], [8.141, 2.042, 5.535], [9.645, 10.479, 13.571], [8.041, 2.906, 9.468], [10.465, 6.134, 10.327], [4.199, 6.423, 10.225], [7.04, 8.718, 11.007], [8.178, 8.204, 5.799], [8.046, 0.08, 13.301], [1.36, 10.481, 8.003], [1.685, 6.778, 5.605], [0.964, 0.817, 11.936], [6.604, 9.235, 9.478], [7.371, 9.851, 14.578], [8.206, 0.493, 6.088], [6.148, 6.028, 7.535], [10.386, 4.587, 10.864], [6.993, 0.261, 7.183], [2.385, 5.767, 12.506], [2.259, 0.24, 11.132], [1.627, 2.932, 8.132], [8.802, 3.104, 6.612], [7.429, 1.966, 10.602], [5.395, 8.51, 7.116], [6.852, 3.969, 9.038], [9.32, 3.74, 10.003], [5.962, 7.951, 11.85], [9.749, 0.4, 6.603], [2.838, 5.842, 6.258], [2.228, 2.954, 9.615], [9.31, 7.176, 9.796], [8.246, 7.546, 10.964], [6.639, 9.308, 7.852], [1.596, 1.596, 5.912], [10.011, 4.001, 13.933], [2.412, 4.269, 5.973], [7.675, 9.945, 11.857], [6.981, 4.096, 12.164], [9.667, 7.594, 5.609], [8.064, 9.692, 5.094], [3.588, 5.53, 9.155], [0.899, 9.18, 8.854], [7.376, 5.182, 8.104], [8.45, 6.219, 8.771], [9.962, 4.663, 12.413], [3.567, 3.96, 9.453], [4.602, 6.556, 22.095], [4.272, 8.306, 23.906], [3.123, 10.056, 23.48], [7.081, 4.806, 23.86], [0.942, 3.408, 18.058], [9.525, 8.309, 23.903], [7.123, 10.06, 21.9], [3.265, 1.355, 19.837], [0.46, 1.306, 22.374], [9.619, 8.584, 16.516], [5.716, 4.806, 22.381], [8.508, 8.231, 20.066], [3.126, 3.056, 23.478], [1.828, 4.812, 23.856], [3.565, 10.177, 17.951], [7.129, 6.55, 21.898], [6.002, 4.771, 20.288], [7.319, 10.006, 19.815], [4.599, 3.056, 22.087], [4.598, 10.059, 22.095], [9.851, 6.56, 22.09], [1.827, 1.306, 23.846], [9.524, 4.812, 23.906], [2.231, 10.089, 19.667], [5.169, 1.501, 16.244], [8.379, 6.557, 23.483], [5.714, 1.308, 22.385], [9.522, 1.302, 23.902], [8.378, 3.057, 23.488], [8.511, 1.34, 19.986], [1.874, 3.06, 21.894], [2.175, 3.056, 19.762], [4.838, 4.827, 18.577], [7.13, 3.057, 21.902], [6.473, 9.871, 17.869], [9.85, 3.06, 22.098], [0.716, 1.436, 20.123], [9.882, 1.306, 18.492], [9.844, 10.056, 22.085], [7.083, 8.306, 23.852], [9.943, 4.845, 18.724], [1.874, 10.054, 21.893], [1.878, 6.556, 21.893], [7.398, 3.053, 19.809], [7.362, 6.547, 19.822], [4.268, 1.311, 23.906], [8.105, 9.87, 16.475], [3.126, 6.555, 23.481], [3.308, 4.755, 20.06], [4.753, 1.38, 18.144], [2.163, 6.542, 19.743], [8.903, 9.999, 18.499], [0.735, 4.811, 20.269], [8.94, 1.118, 16.548], [0.465, 4.81, 22.379], [3.318, 6.179, 18.049], [1.831, 8.308, 23.85], [0.779, 6.481, 18.196], [0.737, 8.266, 20.199], [8.378, 10.056, 23.482], [7.08, 1.311, 23.861], [9.936, 8.171, 18.589], [6.001, 8.371, 20.216], [4.271, 4.802, 23.901], [0.464, 8.31, 22.375], [5.712, 8.308, 22.382], [8.856, 3.161, 18.238], [5.978, 1.202, 20.039], [8.511, 4.787, 20.159], [3.537, 3.141, 18.028], [6.125, 3.159, 18.243], [0.856, 10.105, 18.189], [6.059, 6.433, 18.312], [4.551, 4.488, 12.133], [4.577, 7.822, 16.001], [3.374, 10.248, 12.131], [7.233, 2.927, 16.009], [7.515, 6.173, 13.173], [2.776, 6.222, 15.108], [4.798, 8.266, 18.158], [3.944, 1.337, 14.113], [8.782, 6.468, 18.284], [8.675, 4.373, 14.688], [3.21, 8.286, 19.74], [1.678, 9.168, 16.137], [3.693, 7.872, 12.157], [5.184, 6.15, 13.945], [0.759, 4.836, 14.657], [2.437, 4.47, 16.641]]}, "structure_after_r2SCAN": {"cell_angstrom": [10.5, 10.5, 29.0], "elements": "O Si Si O O Si Si O O Si O O O O O O Si Si O O O O O Si O O O O O Si O O Si Si Si O O O O O Si O Si O O Si O Si O O O O O O Si Si Si O Si O Si O O O O O Si Si Si O O O O O Hf O O O O O Hf O Hf O Hf O O O O Hf O O O O O Hf O Hf Hf O Hf O O Hf Hf O O O O Hf O O Hf O O Hf Hf O Hf Hf O Hf Hf O O O Hf O O O O Hf O Hf O O Hf Hf O O O O O O O Sr O O Sr Sr O Y Sr O O O Sr Sr O O Y", "tags": "10001001011011011111001100001111101001110010110010011001110010110010011122221221212122121122222112222121121211221221121211111121211221122211111111111111111111111", "positions_angstrom": [[1.283, 3.791, 10.607], [0.858, 0.258, 6.48], [0.683, 7.931, 6.132], [0.767, 7.976, 7.763], [5.205, 2.143, 12.168], [5.648, 7.048, 6.387], [1.409, 3.101, 6.546], [2.947, 3.765, 14.039], [6.904, 7.275, 5.335], [6.76, 2.474, 12.013], [1.547, 0.503, 14.468], [8.52, 2.298, 8.008], [4.664, 4.932, 16.113], [7.576, 1.648, 13.198], [2.857, 6.079, 7.852], [2.681, 1.517, 10.137], [2.14, 5.144, 13.771], [4.427, 6.277, 15.203], [9.953, 8.693, 9.524], [1.862, 9.408, 10.151], [10.346, 3.455, 6.287], [1.143, 9.414, 5.598], [10.412, 2.499, 13.684], [0.418, 0.967, 13.438], [4.306, 6.373, 5.731], [8.108, 4.556, 6.786], [7.948, 8.412, 7.419], [8.141, 2.042, 5.535], [9.628, 10.484, 13.503], [8.048, 2.914, 9.46], [10.482, 6.15, 10.253], [4.214, 6.437, 10.222], [7.05, 8.737, 10.978], [8.178, 8.204, 5.799], [8.036, 0.069, 13.203], [1.36, 10.481, 8.003], [1.685, 6.778, 5.605], [0.938, 0.851, 11.873], [6.58, 9.237, 9.458], [7.306, 9.756, 14.38], [8.206, 0.493, 6.088], [6.148, 6.028, 7.535], [10.389, 4.614, 10.811], [6.993, 0.261, 7.183], [2.276, 5.786, 12.342], [2.243, 0.236, 11.119], [1.627, 2.932, 8.132], [8.802, 3.104, 6.612], [7.448, 1.952, 10.57], [5.395, 8.51, 7.116], [6.852, 3.969, 9.038], [9.328, 3.769, 9.94], [5.979, 8.02, 11.861], [9.749, 0.4, 6.603], [2.838, 5.842, 6.258], [2.225, 2.947, 9.613], [9.307, 7.186, 9.764], [8.224, 7.535, 10.916], [6.639, 9.308, 7.852], [1.596, 1.596, 5.912], [9.937, 4.032, 13.843], [2.412, 4.269, 5.973], [7.748, 9.984, 11.722], [6.924, 4.072, 12.106], [9.667, 7.594, 5.609], [8.064, 9.692, 5.094], [3.572, 5.547, 9.171], [0.899, 9.18, 8.854], [7.376, 5.182, 8.104], [8.451, 6.228, 8.736], [9.892, 4.704, 12.331], [3.548, 3.973, 9.45], [4.496, 6.473, 21.855], [4.166, 8.223, 23.666], [3.017, 9.973, 23.24], [6.974, 4.723, 23.62], [0.84, 3.347, 17.819], [9.419, 8.226, 23.663], [7.017, 9.977, 21.66], [3.17, 1.282, 19.618], [0.353, 1.224, 22.134], [9.513, 8.515, 16.292], [5.61, 4.723, 22.142], [8.413, 8.149, 19.831], [3.02, 2.973, 23.238], [1.722, 4.729, 23.616], [3.454, 10.109, 17.725], [7.023, 6.467, 21.658], [5.906, 4.694, 20.049], [7.222, 9.92, 19.593], [4.493, 2.973, 21.847], [4.492, 9.976, 21.856], [9.744, 6.477, 21.85], [1.721, 1.224, 23.606], [9.418, 4.729, 23.667], [2.127, 10.018, 19.441], [5.16, 1.409, 16.065], [8.273, 6.474, 23.243], [5.608, 1.226, 22.145], [9.416, 1.219, 23.662], [8.272, 2.974, 23.248], [8.413, 1.262, 19.758], [1.768, 2.977, 21.654], [2.077, 2.978, 19.53], [4.753, 4.746, 18.35], [7.023, 2.974, 21.662], [6.363, 9.795, 17.666], [9.744, 2.978, 21.858], [0.62, 1.357, 19.876], [9.779, 1.225, 18.275], [9.738, 9.974, 21.845], [6.977, 8.223, 23.612], [9.835, 4.766, 18.496], [1.768, 9.971, 21.653], [1.772, 6.473, 21.654], [7.306, 2.98, 19.586], [7.26, 6.471, 19.589], [4.162, 1.228, 23.666], [7.993, 9.794, 16.295], [3.02, 6.472, 23.241], [3.206, 4.68, 19.817], [4.663, 1.301, 17.954], [2.06, 6.472, 19.519], [8.805, 9.916, 18.278], [0.633, 4.737, 20.027], [8.834, 1.033, 16.327], [0.359, 4.728, 22.139], [3.235, 6.131, 17.824], [1.725, 8.226, 23.61], [0.696, 6.386, 17.938], [0.635, 8.176, 19.952], [8.271, 9.973, 23.242], [6.974, 1.228, 23.621], [9.832, 8.084, 18.359], [5.903, 8.281, 19.977], [4.164, 4.719, 23.661], [0.357, 8.227, 22.135], [5.606, 8.225, 22.142], [8.753, 3.081, 18.003], [5.877, 1.123, 19.802], [8.419, 4.709, 19.929], [3.431, 3.066, 17.786], [6.022, 3.088, 18.028], [0.747, 10.021, 17.961], [5.96, 6.356, 18.08], [4.481, 4.42, 12.048], [4.575, 7.764, 15.779], [3.332, 10.228, 12.134], [7.172, 2.869, 15.842], [7.447, 6.176, 13.115], [2.719, 6.227, 14.918], [4.698, 8.197, 17.957], [3.894, 1.328, 14.044], [8.678, 6.386, 18.045], [8.603, 4.404, 14.594], [3.105, 8.215, 19.52], [1.562, 9.116, 15.929], [3.728, 7.857, 12.238], [5.098, 6.088, 13.744], [0.692, 4.861, 14.544], [2.29, 4.497, 16.505]]}, "run_times": ["melt and quench of 2 cells with the learned potential PET-MAD, 64 runs (161 atoms): 2,506 to 7,075 s each on 4 vCPUs (AMD EPYC, Intel Xeon).", "r²SCAN relaxation, 128 runs (161 atoms): 135 to 1,122 s each on 16 vCPUs (AMD EPYC, Intel Xeon).", "HSE06 single point, 4 runs (161 atoms): 545 to 1,214 s each on 16 vCPUs (AMD EPYC, Intel Xeon)."]}